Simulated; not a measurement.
{"formula": "ZrTiAg4", "space_group": "P4/mmm", "property": "relaxed structure and formation energy", "method": {"name": "r²SCAN", "program": "dft", "known_error": "On alloys and other crystals with few anions or none in our tests, it missed measured formation enthalpies by 0.05 eV per atom and volumes by 1.5% on average. Its competing phases and elements may have used any of our builds. Put on one zero, their energies agreed within 0.13 meV per atom in nine of ten, but about one magnetic run in fifty ended in another state."}, "notes": ["A learned potential took the relaxation's first steps, and DFT finished it. No distortion of lower symmetry was looked for, except any that an order of spins or orbitals brings, so the crystal may be unstable against one.", "The hull is built from a list of measured and predicted phases of these elements, in the same method. Most of those were relaxed by a learned potential and then loosely by DFT, which in a few left the potential's cell as it was.", "In our tests the cohesive energies of 22 transition metals missed by 0.4 eV per atom on average, and a compound carries its elements' errors in proportion.", "The states at the Fermi level are averaged over about 0.1 eV.", "A label such as Ag1 counts that element's sites, in the structure's order.", "The formation energy is relative to ω-Zr (lower in r²SCAN than its usual form), ω-Ti (lower in r²SCAN than its usual form) and fcc Ag.", "Our list of phases has no other structure of this formula, so none was compared.", "r²SCAN can give a metal moments that are too large, or that the real one lacks, and can choose the wrong order."], "caution": "Some of these results are doubtful; see the notes after them.", "values": {"formation_energy_eV_per_atom": 0.01, "energy_above_hull_meV_per_atom": 69, "cohesive_energy_eV_per_atom": 3.63, "band_gap_eV": 0.0, "states_at_fermi_level_per_eV_per_atom": 0.33, "unenhanced_sommerfeld_coefficient_mJ_per_K2_per_mol_of_atoms": 0.79, "density_g_per_cm3": 8.78, "volume_Å3_per_atom": 17.98, "magnetic_order": "ferrimagnetic", "kind_of_order_is_decided_in_this_method": true, "net_moment_μB_per_formula_unit": 0.24, "dimensions_of_bonding": 3, "is_polar": false, "nearest_neighbours_Å": {"Ag–Ag": 2.84, "Ti–Ag": 2.85, "Zr–Ag": 2.94}, "neighbours": {"Zr": "10 Ag (8 at 2.94 and 2 at 3.04 Å) and 4 Zr at 3.47 Å", "Ti": "10 Ag (8 at 2.85 and 2 at 2.87 Å) and 4 Ti at 3.47 Å", "Ag1": "5 Ag (4 at 2.84 and 1 at 2.90 Å), 4 Ti at 2.85 Å and 1 Zr at 3.04 Å", "Ag2": "5 Ag (4 at 2.84 and 1 at 3.23 Å), 1 Ti at 2.87 Å and 4 Zr at 2.94 Å"}, "lowest_mixture_of_other_formulas": [{"formula": "TiAg", "space_group": "P4/nmm", "share_of_atoms": 0.333, "formation_energy_eV_per_atom": -0.054, "structure_is_from": "the Materials Project"}, {"formula": "ZrAg", "space_group": "P4/nmm", "share_of_atoms": 0.333, "formation_energy_eV_per_atom": -0.123, "structure_is_from": "the Materials Project"}, {"formula": "Ag", "share_of_atoms": 0.333}], "energy_above_that_mixture_meV_per_atom": 69}, "structure": {"cell": {"a": 3.468, "c": 8.969}, "sites": [["Zr", "1a", 0, 0, 0], ["Ti", "1d", 0.5, 0.5, 0.5], ["Ag", "2g", 0, 0, 0.3386], ["Ag", "2h", 0.5, 0.5, 0.1799]], "relaxed_in": "r²SCAN", "before_relaxation": {"source": "a calculated one from the Open Quantum Materials Database", "space_group": "P4/mmm", "cell": {"a": 3.491, "c": 8.938}, "sites": [["Zr", "1a", 0, 0, 0], ["Ti", "1d", 0.5, 0.5, 0.5], ["Ag", "2g", 0, 0, 0.3395], ["Ag", "2h", 0.5, 0.5, 0.1788]]}}, "notes_on_the_results": {"notes": ["In a separate calculation of its elastic constants at 0 K, a strain lowered the structure's energy, so it came out mechanically unstable. These values are for it undistorted."]}, "run_times": {"relaxation_and_ground_state": ["The learned potential PET-MAD, first guess at the structure, which DFT may not use (6 atoms): 14 s on 4 vCPUs (AMD EPYC).", "r²SCAN single point, 8 runs: from 7 s (6 atoms, 100 k-points, spin-polarised) to 45 s (12 atoms, 256 k-points, spin-polarised, light settings) on 4 vCPUs (AMD EPYC), summing to 2.6 min.", "r²SCAN single point (24 atoms, 128 k-points, spin-polarised, light settings): 16 s on 16 vCPUs (AMD EPYC).", "r²SCAN relaxation (6 atoms, 384 k-points, spin-polarised, 6 steps): 14 s on 16 vCPUs (AMD EPYC).", "r²SCAN single point (12 atoms, 192 k-points, spin-polarised, light settings): 40 s on 4 vCPUs (AMD EPYC).", "r²SCAN single point (24 atoms, 128 k-points, spin-polarised, light settings): 26 s on 16 vCPUs (AMD EPYC).", "r²SCAN single point with band energies (6 atoms, 784 k-points, bands at 205 k-points, spin-polarised): 8 s on 16 vCPUs (AMD EPYC).", "Together these used 31 vCPU-minutes."]}}